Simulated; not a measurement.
{"material": "amorphous Hf₇₇Ti₂₃ oxide", "family": "amorphous high-κ oxides", "design": {"base": "Hf", "second": "Ti", "second_percent": 23, "third": null, "third_percent": 0, "fourth": null, "fourth_percent": 0, "nitrogen": 0}, "nominal_atomic_percent": {"Hf": 25.67, "O": 66.67, "Ti": 7.67}, "method": "One cell of this glass, which learned potentials quenched from the melt and DFT then relaxed. One cell's values scatter about the glass's. Springs kept the hot anions from pairing. So fast a quench leaves more disorder than a real glass has, and the composition may really crystallise or unmix. VASP then calculated the cells in r²SCAN+rVV10 at one k-point, without spin. A cell counts as relaxed if no force is over 0.15 eV/Å. A learned potential proposes how the ions follow a strain or a field, and directions in which it slides are pinned. That can leave one cell's modulus a fifth too high. The moduli are Voigt's averages, an upper bound. Neighbours are counted within 1.32 times the cation's usual distance to its three nearest anions, and their means are over the cations. The mean bond length averages each kind of bond's median. The formation energy is from the elements' crystals and molecules, whose runs had their own cutoff and k-meshes, with no correction. The electrons' responses are plain r²SCAN's. The spectrum is of independent electrons on a finer mesh, with the empty bands raised by HSE06's shift. Tauc's line is fitted where α is 30,000 to 200,000 per cm, and no gap is given where it ends well below the cells' lowest transitions. The index is at 633 nm, from ε∞ in a finite field, with that spectrum's dispersion.", "check_against_measurements": {"summary": "Against measurements on dense films and bulk glasses of oxides and oxynitrides, this method's mean error, and its root-mean-square error in a change, were: density 1% low and 5% (45 cases); Young's modulus 18% low and 21% (29 cases); index 1% high and 3% (34 cases); dielectric constant κ 3% low and 37% (76 cases); Tauc gap 13% low and 23% (31 cases, and 1 with no value). Over amorphous materials of all sorts, they were 1% high and 2% for 50 bond lengths, and 1% high and 13% for 53 coordination numbers. No formation energy or thermal conductivity was compared.", "properties": {"density": {"bar": "met", "least_change_taken_as_resolved": "12%"}, "Young's modulus": {"bar": "missed, with an error in a change of 21% (23% among films), against a bar of 11% and 64% for predicting no change", "least_change_taken_as_resolved": "26%"}, "refractive index": {"bar": "missed, with an error in a change of 4.1% among films, against a bar of 3.5% and 19% for predicting no change", "least_change_taken_as_resolved": "7%"}, "dielectric constant κ": {"bar": "missed, with an error in a change of 37% (45% among films), against a bar of 15% and 90% for predicting no change", "least_change_taken_as_resolved": "57%"}, "Tauc gap": {"bar": "missed, with an error in a change of 23%, against a bar of 9% and 39% for predicting no change", "least_change_taken_as_resolved": "26%"}, "mean bond length": {"bar": "missed, with an error in a change of 2.7% among films, against a bar of 2% and 22% for predicting no change", "least_change_taken_as_resolved": "4%"}, "mean coordination number": {"bar": "missed, with an error in a change of 13% (15% among films), against a bar of 10% and 69% for predicting no change", "least_change_taken_as_resolved": "17%"}}}, "atoms_in_the_cell": {"Hf": 26, "O": 68, "Ti": 8}, "density_g_per_cm3": 8.204, "youngs_modulus_gpa": 149.368, "mean_coordination": 6.235, "mean_bond_length_angstrom": 2.068, "formation_energy_ev_per_atom": -3.631, "bulk_modulus_gpa": 152.173, "shear_modulus_gpa": 55.884, "failures": [], "structure_from_the_learned_potential": {"cubic_cell_side_angstrom": 10.738, "positions_angstrom": {"Hf": [[6.063, 1.283, 3.712], [6.888, 4.247, 5.443], [0.726, 0.281, 9.539], [7.47, 4.404, 0.415], [9.195, 1.813, 4.433], [6.908, 7.855, 10.626], [2.49, 7.046, 2.269], [1.942, 6.917, 5.454], [10.401, 9.909, 5.896], [10.474, 4.702, 2.924], [6.731, 0.56, 0.311], [8.64, 9.227, 2.738], [8.825, 2.211, 7.971], [4.706, 9.543, 2.386], [3.592, 4.215, 3.458], [3.959, 5.656, 10.463], [5.202, 1.303, 7.524], [10.524, 7.608, 0.448], [7.151, 9.554, 7.835], [4.858, 7.593, 7.147], [3.204, 4.467, 7.242], [2.946, 8.757, 10.191], [1.199, 10.075, 3.029], [10.246, 4.721, 6.12], [8.208, 7.402, 5.567], [3.25, 1.307, 4.877]], "O": [[5.541, 5.039, 4.002], [6.346, 7.854, 8.633], [8.63, 0.115, 1.307], [8.835, 9.079, 6.868], [0.554, 6.313, 1.927], [10.475, 3.372, 4.647], [3.81, 6.072, 6.186], [2.833, 0.066, 9.885], [9.501, 8.523, 4.503], [0.18, 5.912, 4.609], [7.256, 0.951, 7.805], [9.652, 1.257, 9.618], [3.284, 0.645, 6.808], [9.597, 1.046, 6.301], [6.83, 5.773, 6.938], [1.763, 8.256, 3.726], [1.423, 5.28, 6.788], [3.204, 8.428, 8.259], [9.441, 6.395, 7.017], [3.118, 2.599, 0.747], [10.593, 9.02, 1.954], [0.896, 9.053, 10.185], [8.826, 4.798, 1.793], [3.079, 3.353, 5.448], [7.31, 7.688, 3.606], [4.487, 10.529, 4.038], [2.148, 1.158, 3.017], [2.254, 6.983, 0.174], [0.805, 10.473, 7.664], [6.476, 8.252, 6.1], [1.71, 10.538, 5.106], [7.693, 2.361, 0.641], [6.478, 9.195, 1.468], [5.538, 4.345, 10.317], [6.466, 6.122, 1.307], [10.227, 0.076, 3.891], [5.259, 1.216, 9.756], [1.639, 3.779, 2.757], [3.475, 8.485, 5.796], [3.733, 5.314, 1.699], [0.585, 0.755, 0.972], [5.844, 3.508, 7.162], [1.537, 2.164, 9.347], [10.54, 5.751, 9.919], [7.599, 5.953, 9.766], [7.662, 0.087, 3.824], [4.565, 7.603, 2.933], [3.806, 2.715, 8.27], [8.517, 3.369, 6.316], [4.609, 5.743, 8.439], [8.619, 7.826, 1.132], [5.45, 0.69, 1.798], [8.344, 5.458, 4.796], [9.897, 2.39, 2.524], [7.802, 3.645, 9.067], [0.964, 8.391, 6.409], [2.878, 9.263, 1.595], [10.413, 3.697, 8.072], [9.259, 7.95, 9.444], [7.287, 9.794, 9.859], [4.698, 7.637, 10.65], [5.361, 1.592, 5.554], [7.402, 2.779, 4.009], [2.672, 5.913, 3.896], [2.435, 4.7, 9.355], [4.388, 2.442, 3.371], [5.258, 10.017, 7.514], [0.221, 3.357, 0.492]], "Ti": [[9.54, 1.625, 0.921], [6.316, 4.754, 8.411], [6.058, 6.546, 2.994], [0.753, 3.948, 9.581], [1.571, 2.313, 1.643], [3.425, 1.844, 9.862], [9.207, 6.337, 8.837], [2.488, 9.647, 6.8]]}}, "structure_relaxed_by_dft": {"cubic_cell_side_angstrom": 10.735, "positions_angstrom": {"Hf": [[6.05, 1.283, 3.717], [6.874, 4.242, 5.438], [0.734, 0.28, 9.538], [7.46, 4.394, 0.397], [9.188, 1.791, 4.405], [6.915, 7.856, 10.617], [2.493, 7.029, 2.275], [1.935, 6.91, 5.458], [10.406, 9.914, 5.903], [10.457, 4.715, 2.931], [6.738, 0.534, 0.32], [8.652, 9.228, 2.727], [8.819, 2.207, 7.958], [4.717, 9.522, 2.407], [3.596, 4.218, 3.44], [3.943, 5.668, 10.448], [5.189, 1.291, 7.528], [10.534, 7.606, 0.446], [7.149, 9.554, 7.819], [4.876, 7.584, 7.149], [3.202, 4.458, 7.232], [2.954, 8.765, 10.196], [1.216, 10.063, 3.028], [10.235, 4.716, 6.124], [8.212, 7.414, 5.552], [3.234, 1.311, 4.881]], "O": [[5.529, 5.026, 3.998], [6.354, 7.845, 8.63], [8.637, 0.112, 1.3], [8.848, 9.06, 6.868], [0.556, 6.311, 1.932], [10.431, 3.383, 4.638], [3.799, 6.069, 6.191], [2.84, 0.072, 9.891], [9.509, 8.528, 4.495], [0.16, 5.924, 4.618], [7.248, 0.945, 7.8], [9.658, 1.258, 9.599], [3.274, 0.646, 6.812], [9.587, 1.056, 6.293], [6.76, 5.795, 6.904], [1.774, 8.245, 3.729], [1.417, 5.268, 6.778], [3.223, 8.419, 8.267], [9.396, 6.371, 7.017], [3.11, 2.603, 0.763], [10.608, 9.013, 1.951], [0.908, 9.047, 10.176], [8.826, 4.789, 1.77], [3.075, 3.348, 5.45], [7.305, 7.712, 3.598], [4.474, 10.527, 4.047], [2.126, 1.174, 3.034], [2.259, 6.985, 0.178], [0.807, 10.483, 7.659], [6.486, 8.279, 6.094], [1.71, 10.523, 5.105], [7.689, 2.348, 0.627], [6.487, 9.212, 1.449], [5.531, 4.351, 10.305], [6.471, 6.113, 1.31], [10.234, 0.069, 3.887], [5.261, 1.197, 9.763], [1.618, 3.789, 2.749], [3.48, 8.479, 5.801], [3.727, 5.304, 1.688], [0.584, 0.756, 0.962], [5.834, 3.512, 7.164], [1.547, 2.167, 9.343], [10.552, 5.744, 9.922], [7.607, 5.959, 9.762], [7.667, 0.094, 3.816], [4.574, 7.578, 2.927], [3.806, 2.713, 8.275], [8.497, 3.397, 6.337], [4.605, 5.759, 8.446], [8.625, 7.822, 1.13], [5.454, 0.682, 1.812], [8.314, 5.467, 4.781], [9.905, 2.384, 2.514], [7.802, 3.655, 9.065], [0.971, 8.388, 6.425], [2.89, 9.273, 1.606], [10.416, 3.68, 8.061], [9.273, 7.95, 9.444], [7.302, 9.781, 9.845], [4.706, 7.652, 10.659], [5.353, 1.601, 5.56], [7.395, 2.776, 4.015], [2.662, 5.897, 3.903], [2.435, 4.697, 9.35], [4.373, 2.432, 3.377], [5.242, 10.003, 7.516], [0.203, 3.344, 0.479]], "Ti": [[9.534, 1.634, 0.905], [6.304, 4.767, 8.401], [6.077, 6.532, 2.998], [0.752, 3.935, 9.576], [1.558, 2.311, 1.654], [3.44, 1.851, 9.875], [9.221, 6.335, 8.84], [2.502, 9.633, 6.807]]}}, "run_times": ["melt and quench on the learned potential PET-MAD-S 1.6 (with VASP's single points, to correct its pressure), 5 runs (99 to 102 atoms): 3,957 to 6,307 s each on 4 vCPUs (AMD EPYC, Intel Xeon).", "r²SCAN+rVV10 relaxation in VASP, 6 runs (99 to 102 atoms): 513 to 1,749 s each on 16 vCPUs (AMD EPYC, Intel Xeon).", "r²SCAN response to a field in VASP, 4 runs (99 to 102 atoms): 1,125 to 2,092 s each on 16 vCPUs (AMD EPYC, Intel Xeon).", "r²SCAN+rVV10 force constants in VASP, 4 runs (99 to 102 atoms): 875 to 1,126 s each on 16 vCPUs (AMD EPYC).", "r²SCAN+rVV10 elastic constants in VASP, 6 runs (99 to 102 atoms): 1,048 to 4,682 s each on 16 vCPUs (AMD EPYC, Intel Xeon).", "HSE06 levels in VASP, 4 runs (99 to 102 atoms): 263 to 376 s each on 16 vCPUs (AMD EPYC).", "r²SCAN optical spectrum in VASP, 4 runs (99 to 102 atoms): 573 to 692 s each on 16 vCPUs (AMD EPYC, Intel Xeon).", "melt and quench on the learned potential PET-MAD-S 1.6 (102 atoms): 8,652 s on 4 vCPUs (AMD EPYC)."]}